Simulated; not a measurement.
{"material": "amorphous Sc₀.₆Si₀.₄O₁.₀₃N₀.₄₄ on SiGe₃", "family": "amorphous insulators on silicon, germanium and other cubic channels", "design": {"channel": "SiGe3", "host": "Sc", "guest": "Si", "share": 0.4, "nitrogen": 0.3}, "what": "one periodic stack of amorphous Sc₀.₆Si₀.₄O₁.₀₃N₀.₄₄ and SiGe₃(001), with two interfaces", "formula": "Sc33Ge64N29O66Si46", "method": "A stack is periodic, with two abrupt interfaces on SiGe₃(001), and has no native oxide, interlayer, hydrogen or fixed charge. The insulator has just enough extra anions to take the electrons of the faces' cut bonds. The channel is an unstrained, ordered cell of eight atoms, and not a random alloy. The insulator was melted and quenched between the faces by the learned potential PET-MAD, with every mass set to 25 u, under restraints that keep the channel whole, its back bonds free of anions, the anions apart and the film unpolarised. Then r²SCAN relaxed it for up to about eight steps at one k-point, with the channel's inner planes held, and lined up the two sides by the potentials at their atoms. The insulator's edges are medians over 6 cells of the glass alone, which PET-MAD quenched and r²SCAN relaxed. They are from PBE0 with 1/ε∞ of exact exchange, in one snapshot of PET-MAD's zero-point and 300 K vibrations. The channel's edges are HSE06's at r²SCAN's lattice, with the valence edge raised as spin–orbit coupling raises r²SCAN's. The code is our DFT code, but for the channel's lattice and spin–orbit shift and the glass's ε∞, which are VASP's.", "check_against_measurements": {"summary": "This method failed its check, against internal photoemission from one group on 12 channels and photoemission from seven groups on silicon. Between channels, a change in the insulator's conduction edge over the channel's valence edge was 0.68 eV off (root mean square), where 0.5 was allowed and predicting no change gives 0.70. A change of insulator was 0.69 eV off for electrons, against 0.64, and 0.87 for holes, against 0.92. Without silica, both were about twice as far off as predicting no change. Against internal photoemission, the conduction edges of insulators other than silica lay 0.5 eV too low on silicon, on average, and 0.5 eV too high on germanium. Barriers for holes were 0.7 eV too high on average, and Al₂O₃'s and HfO₂'s on silicon 0.9 to 2.3 eV too high. Nine of the alloy channels weren't compared, SiGe among them. The channel's gap, which the barrier for electrons subtracts, is unchecked, as are the density, the permittivity and the bonds.", "properties": {}}, "caveats": ["The potential feels no long-range field, and it sets where the ions near the interface end up, and so the interface's dipole. Melting eight pairs again in r²SCAN moved their mean barriers by up to 0.7 eV, and the standard errors leave that out.", "A stack has a gap if r²SCAN gives it over 0.3 eV at its one k-point. The others are averaged in, and the mean is unsound if they are the majority.", "By our own rule, a cell is partly crystallised if its cations' strongest Bragg peak is over half a perfect crystal's. Glassy ones have 0.15 to 0.4 of it, and some lie between.", "The hybrid's gaps of these glasses can miss those of real films by about 2 eV either way. Silica's is 9.9 eV against a measured 8.9 (Afanas'ev and Stesmans, 2000)."], "this_stack": {"electron_barrier_ev": 2.118, "hole_barrier_ev": 2.354, "r2scan_gap_at_one_k_point_ev": 0.293}, "mean_of_all_stacks": {"electron_barrier_ev": 2.571, "hole_barrier_ev": 1.9, "percent_with_a_gap": 70.0}, "partly_crystallised": false, "strongest_bragg_peak_of_the_cations": 0.166, "mean_atom_of_the_channel_faces": {"bonds_to_insulator_anions": 1.625, "bonds_to_insulator_cations": 0.188, "bonds_along_the_face": 0.25, "share_with_under_four_bonds": 0.125}, "largest_force_left_ev_angstrom": 0.594, "quench_ps": 13.8, "structure_from_learned_potential": {"lattice_angstrom": [[11.229, 0.0, 0.0], [0.0, 11.229, 0.0], [0.0, 0.0, 32.112]], "sites_fractional": [["Ge", 0.0399, 0.016, 0.4416], ["Ge", 0.2467, 0.2245, 0.4352], ["Ge", 0.0172, 0.4975, 0.437], ["Ge", 0.2313, 0.7206, 0.441], ["Ge", 0.5346, 0.0024, 0.4325], ["Ge", 0.7399, 0.2261, 0.4507], ["Ge", 0.5649, 0.5494, 0.4329], ["Ge", 0.718, 0.7141, 0.4291], ["Ge", 0.3818, 0.1115, 0.3908], ["Ge", 0.3838, 0.6199, 0.3959], ["Ge", 0.8767, 0.1211, 0.3999], ["Ge", 0.8806, 0.6149, 0.3929], ["Si", 0.1355, 0.3696, 0.3928], ["Si", 0.1358, 0.8726, 0.3956], ["Si", 0.6402, 0.3705, 0.3983], ["Si", 0.6373, 0.8699, 0.3873], ["Si", 0.2506, 0.994, 0.3497], ["Si", 0.2539, 0.4993, 0.3511], ["Si", 0.758, 0.003, 0.3503], ["Si", 0.751, 0.4928, 0.3507], ["Ge", 0.9999, 0.2483, 0.3524], ["Ge", 0.0033, 0.7537, 0.3517], ["Ge", 0.5049, 0.2549, 0.3523], ["Ge", 0.4972, 0.752, 0.3492], ["Ge", 0.1264, 0.1236, 0.306], ["Ge", 0.3736, 0.3764, 0.306], ["Ge", 0.1264, 0.6236, 0.306], ["Ge", 0.3736, 0.8764, 0.306], ["Ge", 0.6264, 0.1236, 0.306], ["Ge", 0.8736, 0.3764, 0.306], ["Ge", 0.6264, 0.6236, 0.306], ["Ge", 0.8736, 0.8764, 0.306], ["Ge", 0.0014, 0.9986, 0.2613], ["Ge", 0.2486, 0.2514, 0.2613], ["Ge", 0.0014, 0.4986, 0.2613], ["Ge", 0.2486, 0.7514, 0.2613], ["Ge", 0.5014, 0.9986, 0.2613], ["Ge", 0.7486, 0.2514, 0.2613], ["Ge", 0.5014, 0.4986, 0.2613], ["Ge", 0.7486, 0.7514, 0.2613], ["Ge", 0.3736, 0.1236, 0.2176], ["Ge", 0.3736, 0.6236, 0.2176], ["Ge", 0.8736, 0.1236, 0.2176], ["Ge", 0.8736, 0.6236, 0.2176], ["Si", 0.1264, 0.3764, 0.2176], ["Si", 0.1264, 0.8764, 0.2176], ["Si", 0.6264, 0.3764, 0.2176], ["Si", 0.6264, 0.8764, 0.2176], ["Si", 0.2486, 0.9986, 0.1748], ["Si", 0.2486, 0.4986, 0.1748], ["Si", 0.7486, 0.9986, 0.1748], ["Si", 0.7486, 0.4986, 0.1748], ["Ge", 0.0014, 0.2514, 0.1748], ["Ge", 0.0014, 0.7514, 0.1748], ["Ge", 0.5014, 0.2514, 0.1748], ["Ge", 0.5014, 0.7514, 0.1748], ["Ge", 0.1264, 0.1236, 0.1311], ["Ge", 0.3736, 0.3764, 0.1311], ["Ge", 0.1264, 0.6236, 0.1311], ["Ge", 0.3736, 0.8764, 0.1311], ["Ge", 0.6264, 0.1236, 0.1311], ["Ge", 0.8736, 0.3764, 0.1311], ["Ge", 0.6264, 0.6236, 0.1311], ["Ge", 0.8736, 0.8764, 0.1311], ["Ge", 0.0005, 0.0053, 0.0876], ["Ge", 0.2473, 0.2495, 0.0848], ["Ge", 0.0046, 0.498, 0.0841], ["Ge", 0.2476, 0.7571, 0.0835], ["Ge", 0.5005, 0.9975, 0.0819], ["Ge", 0.75, 0.2494, 0.0849], ["Ge", 0.498, 0.5061, 0.0892], ["Ge", 0.7489, 0.7497, 0.087], ["Ge", 0.3609, 0.1179, 0.0379], ["Ge", 0.3829, 0.63, 0.0423], ["Ge", 0.8849, 0.1276, 0.0398], ["Ge", 0.8771, 0.6304, 0.0426], ["Si", 0.1329, 0.3793, 0.0391], ["Si", 0.1235, 0.8949, 0.0417], ["Si", 0.6237, 0.3868, 0.0481], ["Si", 0.637, 0.8709, 0.0395], ["Si", 0.2179, 0.0202, 0.9868], ["Si", 0.285, 0.487, 0.999], ["Si", 0.7979, 0.9612, 0.001], ["Si", 0.7362, 0.5159, 0.003], ["Ge", 0.014, 0.2517, 0.9888], ["Ge", 0.9617, 0.8024, 0.0043], ["Ge", 0.4748, 0.2822, 0.0074], ["Ge", 0.5385, 0.7158, 0.9944], ["Si", 0.0884, 0.2954, 0.7765], ["O", 0.8506, 0.2904, 0.8602], ["O", 0.5208, 0.0849, 0.8067], ["Sc", 0.9705, 0.2119, 0.6887], ["Sc", 0.3365, 0.9861, 0.819], ["N", 0.6274, 0.1091, 0.4655], ["Sc", 0.5983, 0.9568, 0.8431], ["Sc", 0.0188, 0.9408, 0.6883], ["N", 0.052, 0.8967, 0.5828], ["Sc", 0.9474, 0.8234, 0.5344], ["O", 0.3486, 0.0458, 0.6296], ["Si", 0.8504, 0.242, 0.5412], ["O", 0.2072, 0.2263, 0.7576], ["O", 0.9331, 0.5724, 0.7193], ["Sc", 0.3435, 0.1922, 0.5841], ["Si", 0.6358, 0.5971, 0.6546], ["N", 0.1425, 0.1289, 0.4649], ["O", 0.8883, 0.1078, 0.8073], ["Sc", 0.4274, 0.4133, 0.5065], ["N", 0.6442, 0.2962, 0.8223], ["O", 0.3729, 0.7897, 0.5889], ["O", 0.6389, 0.8405, 0.891], ["N", 0.9613, 0.2641, 0.7505], ["Sc", 0.6296, 0.1181, 0.9365], ["N", 0.3621, 0.1957, 0.6934], ["Si", 0.2542, 0.1245, 0.7246], ["N", 0.2639, 0.9386, 0.9457], ["O", 0.2474, 0.5687, 0.9574], ["Sc", 0.9091, 0.0175, 0.6004], ["Sc", 0.1438, 0.1814, 0.8957], ["Si", 0.1172, 0.7618, 0.8394], ["O", 0.2823, 0.4769, 0.8473], ["O", 0.3444, 0.3646, 0.6104], ["N", 0.6321, 0.5958, 0.9759], ["Sc", 0.339, 0.4635, 0.784], ["Sc", 0.6713, 0.4814, 0.8], ["O", 0.7373, 0.2141, 0.5736], ["O", 0.5129, 0.5439, 0.6723], ["Si", 0.1151, 0.5081, 0.6428], ["N", 0.292, 0.6264, 0.7604], ["O", 0.3086, 0.0501, 0.5377], ["O", 0.6651, 0.2847, 0.9088], ["Si", 0.6419, 0.6515, 0.5147], ["Si", 0.6336, 0.1251, 0.5921], ["Sc", 0.9158, 0.6969, 0.6691], ["Sc", 0.7242, 0.8369, 0.608], ["O", 0.1569, 0.3596, 0.9027], ["N", 0.3724, 0.3789, 0.9769], ["N", 0.5231, 0.196, 0.6201], ["N", 0.7273, 0.4292, 0.738], ["N", 0.7208, 0.7549, 0.4843], ["O", 0.6878, 0.4921, 0.6248], ["O", 0.1741, 0.5501, 0.6859], ["Si", 0.9503, 0.2003, 0.8426], ["O", 0.9423, 0.1262, 0.5464], ["N", 0.7032, 0.1787, 0.749], ["O", 0.0399, 0.761, 0.9588], ["Sc", 0.1031, 0.6143, 0.7491], ["Si", 0.353, 0.0068, 0.9067], ["O", 0.5688, 0.3123, 0.691], ["Sc", 0.2, 0.7514, 0.939], ["Si", 0.3207, 0.4886, 0.5854], ["Sc", 0.8749, 0.9572, 0.8546], ["O", 0.0753, 0.6432, 0.8125], ["O", 0.7087, 0.0933, 0.8706], ["Sc", 0.7258, 0.0096, 0.6913], ["O", 0.4774, 0.2758, 0.7648], ["Sc", 0.6786, 0.7924, 0.7744], ["O", 0.7386, 0.6375, 0.6881], ["N", 0.1288, 0.6014, 0.4584], ["O", 0.9853, 0.1668, 0.6261], ["O", 0.483, 0.4619, 0.8991], ["Si", 0.5233, 0.5472, 0.8604], ["Sc", 0.4692, 0.1284, 0.5038], ["Si", 0.505, 0.7991, 0.8995], ["N", 0.8934, 0.055, 0.7179], ["O", 0.4667, 0.6789, 0.8723], ["N", 0.4766, 0.9381, 0.4818], ["N", 0.4941, 0.5373, 0.8091], ["N", 0.8141, 0.287, 0.4944], ["N", 0.7563, 0.6335, 0.7767], ["Si", 0.49, 0.6989, 0.5871], ["N", 0.3637, 0.7973, 0.6856], ["Sc", 0.2897, 0.874, 0.6376], ["Sc", 0.6619, 0.4598, 0.9245], ["O", 0.658, 0.8724, 0.7196], ["Si", 0.5871, 0.2021, 0.7879], ["Si", 0.4492, 0.1158, 0.6583], ["O", 0.1322, 0.4366, 0.7769], ["Sc", 0.3848, 0.7147, 0.8088], ["O", 0.7507, 0.904, 0.8157], ["O", 0.3704, 0.4276, 0.7211], ["O", 0.7584, 0.0035, 0.9556], ["Si", 0.8599, 0.1487, 0.7581], ["Sc", 0.1163, 0.4593, 0.846], ["Sc", 0.4628, 0.901, 0.7265], ["O", 0.0202, 0.9397, 0.4921], ["O", 0.9877, 0.566, 0.6329], ["N", 0.0739, 0.2725, 0.829], ["O", 0.938, 0.3429, 0.5701], ["O", 0.1386, 0.0828, 0.6974], ["O", 0.26, 0.7586, 0.4979], ["N", 0.0842, 0.9162, 0.6207], ["O", 0.4622, 0.0787, 0.9287], ["O", 0.32, 0.0183, 0.7506], ["O", 0.7997, 0.9091, 0.5561], ["Sc", 0.5312, 0.3959, 0.6264], ["Sc", 0.3108, 0.44, 0.9147], ["O", 0.4595, 0.2724, 0.5424], ["O", 0.5887, 0.7183, 0.6277], ["Si", 0.7931, 0.5621, 0.7332], ["O", 0.0066, 0.8517, 0.8474], ["O", 0.7096, 0.0301, 0.6219], ["O", 0.5998, 0.2119, 0.9854], ["N", 0.4209, 0.904, 0.8741], ["Sc", 0.6494, 0.9116, 0.5126], ["N", 0.5678, 0.7604, 0.5466], ["O", 0.4651, 0.7701, 0.9476], ["O", 0.1567, 0.2213, 0.5717], ["O", 0.9816, 0.1027, 0.8785], ["O", 0.3632, 0.2784, 0.47], ["N", 0.4979, 0.8397, 0.7883], ["O", 0.7353, 0.5737, 0.5417], ["O", 0.17, 0.7037, 0.8823], ["O", 0.136, 0.1347, 0.9694], ["O", 0.5737, 0.047, 0.5539], ["O", 0.2312, 0.8302, 0.8169], ["Sc", 0.1561, 0.6143, 0.5201], ["O", 0.2043, 0.5557, 0.6052], ["O", 0.6694, 0.5358, 0.8665], ["O", 0.8554, 0.8919, 0.6545], ["O", 0.5346, 0.0316, 0.6854], ["O", 0.04, 0.7771, 0.7058], ["N", 0.2745, 0.0878, 0.8704], ["O", 0.277, 0.477, 0.536], ["Sc", 0.3749, 0.8727, 0.5265], ["Sc", 0.8646, 0.5537, 0.5796], ["Si", 0.7073, 0.3023, 0.7133], ["Si", 0.7117, 0.241, 0.8636], ["Si", 0.4414, 0.3059, 0.7171], ["O", 0.8321, 0.7055, 0.6084], ["O", 0.7991, 0.2597, 0.6777], ["O", 0.795, 0.4371, 0.9664], ["N", 0.5436, 0.5524, 0.49], ["Sc", 0.1191, 0.0793, 0.526], ["N", 0.4548, 0.5527, 0.5863], ["Sc", 0.3484, 0.6127, 0.7008], ["O", 0.9951, 0.6484, 0.5415], ["O", 0.0898, 0.3627, 0.6365], ["Si", 0.0442, 0.273, 0.5984]]}, "structure_after_r2scan": {"lattice_angstrom": [[11.229, 0.0, 0.0], [0.0, 11.229, 0.0], [0.0, 0.0, 32.112]], "sites_fractional": [["Ge", 0.0294, 0.0111, 0.4389], ["Ge", 0.2393, 0.219, 0.4362], ["Ge", 0.0256, 0.5137, 0.4266], ["Ge", 0.2274, 0.7227, 0.441], ["Ge", 0.5239, 0.9981, 0.431], ["Ge", 0.7319, 0.2185, 0.4494], ["Ge", 0.5577, 0.5485, 0.432], ["Ge", 0.7091, 0.7135, 0.4278], ["Ge", 0.376, 0.1129, 0.3907], ["Ge", 0.3783, 0.6207, 0.3962], ["Ge", 0.8703, 0.1181, 0.3994], ["Ge", 0.8701, 0.6189, 0.3906], ["Si", 0.1339, 0.3623, 0.3922], ["Si", 0.1331, 0.8725, 0.395], ["Si", 0.6355, 0.3682, 0.3996], ["Si", 0.6309, 0.8701, 0.3861], ["Si", 0.2491, 0.9929, 0.3489], ["Si", 0.2516, 0.4993, 0.3509], ["Si", 0.7552, 0.0009, 0.3494], ["Si", 0.7466, 0.4879, 0.3502], ["Ge", 0.9953, 0.2445, 0.3517], ["Ge", 0.004, 0.7528, 0.3506], ["Ge", 0.5033, 0.2544, 0.3521], ["Ge", 0.4932, 0.7491, 0.3483], ["Ge", 0.1264, 0.1236, 0.306], ["Ge", 0.3736, 0.3764, 0.306], ["Ge", 0.1264, 0.6236, 0.306], ["Ge", 0.3736, 0.8764, 0.306], ["Ge", 0.6264, 0.1236, 0.306], ["Ge", 0.8736, 0.3764, 0.306], ["Ge", 0.6264, 0.6236, 0.306], ["Ge", 0.8736, 0.8764, 0.306], ["Ge", 0.0014, 0.9986, 0.2613], ["Ge", 0.2486, 0.2514, 0.2613], ["Ge", 0.0014, 0.4986, 0.2613], ["Ge", 0.2486, 0.7514, 0.2613], ["Ge", 0.5014, 0.9986, 0.2613], ["Ge", 0.7486, 0.2514, 0.2613], ["Ge", 0.5014, 0.4986, 0.2613], ["Ge", 0.7486, 0.7514, 0.2613], ["Ge", 0.3736, 0.1236, 0.2176], ["Ge", 0.3736, 0.6236, 0.2176], ["Ge", 0.8736, 0.1236, 0.2176], ["Ge", 0.8736, 0.6236, 0.2176], ["Si", 0.1264, 0.3764, 0.2176], ["Si", 0.1264, 0.8764, 0.2176], ["Si", 0.6264, 0.3764, 0.2176], ["Si", 0.6264, 0.8764, 0.2176], ["Si", 0.2486, 0.9986, 0.1748], ["Si", 0.2486, 0.4986, 0.1748], ["Si", 0.7486, 0.9986, 0.1748], ["Si", 0.7486, 0.4986, 0.1748], ["Ge", 0.0014, 0.2514, 0.1748], ["Ge", 0.0014, 0.7514, 0.1748], ["Ge", 0.5014, 0.2514, 0.1748], ["Ge", 0.5014, 0.7514, 0.1748], ["Ge", 0.1264, 0.1236, 0.1311], ["Ge", 0.3736, 0.3764, 0.1311], ["Ge", 0.1264, 0.6236, 0.1311], ["Ge", 0.3736, 0.8764, 0.1311], ["Ge", 0.6264, 0.1236, 0.1311], ["Ge", 0.8736, 0.3764, 0.1311], ["Ge", 0.6264, 0.6236, 0.1311], ["Ge", 0.8736, 0.8764, 0.1311], ["Ge", 0.0012, 0.0043, 0.0881], ["Ge", 0.2482, 0.2485, 0.0845], ["Ge", 0.9947, 0.5054, 0.0853], ["Ge", 0.2422, 0.7596, 0.0852], ["Ge", 0.4985, 0.9989, 0.082], ["Ge", 0.74, 0.2571, 0.0866], ["Ge", 0.4918, 0.5105, 0.0899], ["Ge", 0.7453, 0.751, 0.086], ["Ge", 0.3652, 0.1208, 0.0359], ["Ge", 0.3682, 0.6303, 0.0436], ["Ge", 0.8589, 0.1162, 0.0443], ["Ge", 0.8687, 0.6309, 0.0396], ["Si", 0.1282, 0.3898, 0.0428], ["Si", 0.122, 0.8921, 0.0416], ["Si", 0.6152, 0.3927, 0.0483], ["Si", 0.6245, 0.8673, 0.0385], ["Si", 0.2172, 0.0191, 0.9903], ["Si", 0.2669, 0.4948, 0.999], ["Si", 0.7881, 0.9521, 0.0017], ["Si", 0.7192, 0.5195, 0.0017], ["Ge", 0.0239, 0.2247, 0.0133], ["Ge", 0.962, 0.8031, 0.0033], ["Ge", 0.4643, 0.2966, 0.0054], ["Ge", 0.5159, 0.7107, 0.9944], ["Si", 0.0777, 0.2719, 0.7718], ["O", 0.8511, 0.2733, 0.8474], ["O", 0.5195, 0.0519, 0.8056], ["Sc", 0.9495, 0.2057, 0.6848], ["Sc", 0.3319, 0.9553, 0.8133], ["N", 0.6202, 0.0991, 0.4649], ["Sc", 0.5841, 0.9521, 0.8558], ["Sc", 0.0021, 0.9263, 0.6846], ["N", 0.0648, 0.9007, 0.5788], ["Sc", 0.8983, 0.7963, 0.5158], ["O", 0.3392, 0.0263, 0.6247], ["Si", 0.8383, 0.229, 0.5397], ["O", 0.1917, 0.2077, 0.7492], ["O", 0.9096, 0.5629, 0.7206], ["Sc", 0.3318, 0.1794, 0.5823], ["Si", 0.6173, 0.5795, 0.6521], ["N", 0.1316, 0.122, 0.4645], ["O", 0.8806, 0.0766, 0.8023], ["Sc", 0.4201, 0.4163, 0.5091], ["N", 0.6283, 0.2707, 0.8204], ["O", 0.3594, 0.7737, 0.5855], ["O", 0.6109, 0.8167, 0.8975], ["N", 0.9469, 0.2435, 0.7483], ["Sc", 0.6308, 0.1251, 0.9343], ["N", 0.3517, 0.1748, 0.6892], ["Si", 0.2444, 0.1011, 0.7194], ["N", 0.2576, 0.9601, 0.9443], ["O", 0.2209, 0.5697, 0.9577], ["Sc", 0.8984, 0.9946, 0.5974], ["Sc", 0.143, 0.1663, 0.8838], ["Si", 0.1031, 0.7417, 0.8387], ["O", 0.2594, 0.4696, 0.8455], ["O", 0.3299, 0.3522, 0.6078], ["N", 0.6082, 0.5916, 0.976], ["Sc", 0.3245, 0.4391, 0.7837], ["Sc", 0.6544, 0.4632, 0.8016], ["O", 0.7241, 0.2017, 0.5713], ["O", 0.4935, 0.5212, 0.6673], ["Si", 0.0987, 0.4899, 0.6426], ["N", 0.2731, 0.601, 0.7593], ["O", 0.3004, 0.0487, 0.5345], ["O", 0.6932, 0.2745, 0.9044], ["Si", 0.6359, 0.6483, 0.514], ["Si", 0.6223, 0.1112, 0.5899], ["Sc", 0.8946, 0.6789, 0.6692], ["Sc", 0.7048, 0.8189, 0.6037], ["O", 0.1424, 0.3433, 0.899], ["N", 0.3522, 0.3868, 0.9782], ["N", 0.5114, 0.1795, 0.6178], ["N", 0.7097, 0.4119, 0.739], ["N", 0.7255, 0.7523, 0.484], ["O", 0.6732, 0.4774, 0.6212], ["O", 0.155, 0.5248, 0.6866], ["Si", 0.9466, 0.1722, 0.8357], ["O", 0.9276, 0.1111, 0.5437], ["N", 0.6907, 0.1576, 0.746], ["O", 0.0396, 0.7743, 0.9565], ["Sc", 0.0885, 0.5888, 0.7496], ["Si", 0.3484, 0.9982, 0.9019], ["O", 0.5562, 0.2938, 0.6895], ["Sc", 0.2014, 0.756, 0.9378], ["Si", 0.3045, 0.4774, 0.5838], ["Sc", 0.8632, 0.9381, 0.8522], ["O", 0.0618, 0.6177, 0.8141], ["O", 0.7131, 0.0796, 0.8706], ["Sc", 0.7087, 0.9856, 0.6897], ["O", 0.4631, 0.2414, 0.7625], ["Sc", 0.6485, 0.7784, 0.7791], ["O", 0.7141, 0.6182, 0.6876], ["N", 0.1169, 0.6077, 0.4584], ["O", 0.9687, 0.1473, 0.6238], ["O", 0.4553, 0.4269, 0.8978], ["Si", 0.5025, 0.5177, 0.8616], ["Sc", 0.4558, 0.1297, 0.501], ["Si", 0.4763, 0.7723, 0.9008], ["N", 0.879, 0.0406, 0.7127], ["O", 0.4446, 0.6486, 0.8748], ["N", 0.4672, 0.9312, 0.4802], ["N", 0.4756, 0.5123, 0.8098], ["N", 0.8064, 0.2806, 0.4931], ["N", 0.7267, 0.6184, 0.7767], ["Si", 0.4766, 0.6843, 0.5834], ["N", 0.3481, 0.7721, 0.6827], ["Sc", 0.2779, 0.8544, 0.6364], ["Sc", 0.63, 0.4224, 0.9297], ["O", 0.6433, 0.8588, 0.7235], ["Si", 0.5755, 0.1733, 0.7862], ["Si", 0.438, 0.0943, 0.6547], ["O", 0.1142, 0.4143, 0.7747], ["Sc", 0.3598, 0.6868, 0.8099], ["O", 0.7221, 0.8811, 0.8231], ["O", 0.3602, 0.4046, 0.7209], ["O", 0.7489, 0.0115, 0.9586], ["Si", 0.8467, 0.1276, 0.7543], ["Sc", 0.0962, 0.4375, 0.8426], ["Sc", 0.4463, 0.8764, 0.7241], ["O", 0.9963, 0.9267, 0.487], ["O", 0.9725, 0.5491, 0.6321], ["N", 0.0753, 0.2392, 0.8238], ["O", 0.9254, 0.3272, 0.5692], ["O", 0.1364, 0.0484, 0.6915], ["O", 0.2525, 0.7589, 0.4972], ["N", 0.072, 0.91, 0.6169], ["O", 0.4794, 0.0571, 0.9154], ["O", 0.3115, 0.9999, 0.7473], ["O", 0.7912, 0.8902, 0.5528], ["Sc", 0.5185, 0.3769, 0.6236], ["Sc", 0.2836, 0.441, 0.9137], ["O", 0.4517, 0.2673, 0.5419], ["O", 0.5697, 0.7008, 0.6255], ["Si", 0.7685, 0.5482, 0.7336], ["O", 0.9894, 0.8275, 0.8452], ["O", 0.6958, 0.0121, 0.6178], ["O", 0.5727, 0.2629, 0.9669], ["N", 0.3958, 0.8753, 0.8739], ["Sc", 0.6372, 0.9181, 0.5092], ["N", 0.5633, 0.7536, 0.5461], ["O", 0.4215, 0.7504, 0.9484], ["O", 0.1423, 0.205, 0.5702], ["O", 0.9751, 0.0824, 0.874], ["O", 0.3526, 0.2769, 0.4713], ["N", 0.4631, 0.8126, 0.7853], ["O", 0.7315, 0.5679, 0.5384], ["O", 0.1641, 0.6984, 0.8823], ["O", 0.1179, 0.1301, 0.9821], ["O", 0.561, 0.0381, 0.5508], ["O", 0.2099, 0.8093, 0.8127], ["Sc", 0.1448, 0.6195, 0.5209], ["O", 0.1913, 0.5424, 0.6065], ["O", 0.6459, 0.5044, 0.8688], ["O", 0.8402, 0.8746, 0.6508], ["O", 0.5207, 0.0039, 0.6804], ["O", 0.0261, 0.7615, 0.699], ["N", 0.2782, 0.0749, 0.8631], ["O", 0.2567, 0.472, 0.5346], ["Sc", 0.3658, 0.8729, 0.5266], ["Sc", 0.8463, 0.5371, 0.581], ["Si", 0.6918, 0.2871, 0.7128], ["Si", 0.7154, 0.2258, 0.8582], ["Si", 0.4291, 0.282, 0.7155], ["O", 0.8076, 0.6843, 0.61], ["O", 0.7853, 0.2567, 0.6759], ["O", 0.7763, 0.4356, 0.9664], ["N", 0.5361, 0.5533, 0.489], ["Sc", 0.1058, 0.0687, 0.5243], ["N", 0.4413, 0.5375, 0.5794], ["Sc", 0.3312, 0.5883, 0.6998], ["O", 0.9816, 0.6523, 0.5395], ["O", 0.0736, 0.3441, 0.6354], ["Si", 0.0294, 0.2547, 0.5969]]}, "definitions": "The barrier for holes is the channel's valence edge less the insulator's, and that for electrons is the insulator's conduction edge less the channel's. By our own rule, the glass's valence edge passes over one filled level for every 20 anions, which in oxides usually puts it 0.2 to 0.7 eV under the highest, and with nitrogen can put it further. Its conduction edge passes over up to as many empty levels that are spread over fewer than ten atoms.", "run_times": ["r²SCAN and HSE06 on the channel's crystal in our DFT code (8 atoms): 227 s on 16 vCPUs (AMD EPYC).", "melt, quench and vibrations of the glass with PET-MAD, 6 runs (112 atoms): 1,580 to 2,376 s each on 4 vCPUs (AMD EPYC, Intel Xeon).", "r²SCAN relaxation of the glass in our DFT code, 6 runs (112 atoms): 109 to 357 s each on 16 vCPUs (AMD EPYC, Intel Xeon).", "levels of the glass in our DFT code, once with HSE06 and twice with dielectric-dependent PBE0, 6 runs (112 atoms): 243 to 431 s each on 16 vCPUs (AMD EPYC, Intel Xeon).", "melt and quench of the insulator on the channel with PET-MAD, 10 runs (238 atoms): 592 to 5,732 s each on 16 vCPUs (AMD EPYC, Intel Xeon).", "r²SCAN relaxation of the stack in our DFT code, 10 runs (238 atoms): 177 to 465 s each on 16 vCPUs (AMD EPYC, Intel Xeon)."]}